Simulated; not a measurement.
{"formula": "LaMgAu4Zn2", "space_group": "R-3m", "property": "optical response and colour of a metal", "method": {"name": "r²SCAN", "program": "dft", "known_error": "In our tests on 21 metals, its reflectance near 633 nm missed the measured one by 4 percentage points in the median, but by 19 to 28 in copper, TiN and AuAl₂, and in an earlier test by 38 in VN."}, "notes": ["The spectrum is that of independent particles, without local fields or spin–orbit coupling. The free electrons' damping isn't calculated, but taken as 0.1 eV. The transitions between bands are smeared by 0.1 eV, and their lifetimes, which would smooth peaks and dips, are left out.", "A reflectance is a flat surface's at normal incidence, and the colour is that of its mirror reflection in daylight. They and ε are means over polarisations. The film is free-standing and has that mean ε, and the sunlight is AM1.5G. The sphere is far smaller than the wavelength, and a value for a range is a mean over photon energy.", "r²SCAN puts the filled d bands of Au too high, so any transitions from them begin too low, in a true metal by some tenths of an eV. r²SCAN misplaces the f levels of La, so the transitions from or to them are unreliable.", "The lowest plasmon is taken as the first energy at which ε₁ rises through zero with an ε₂ under 2, or under 5 if that zero is sharp. The strongest peak of energy loss can lie far higher. Over 8 eV ε₁ often grazes zero, so the plasmon can be many eV wide, and another zero could have counted. Its energy hasn't been tested against measurement."], "structure": {"cell": {"a": 4.48, "c": 26.968}, "sites": [["La", "3a", 0, 0, 0], ["Mg", "3b", 0, 0, 0.5], ["Au", "6c", 0, 0, 0.1286], ["Au", "6c", 0, 0, 0.3993], ["Zn", "6c", 0, 0, 0.2373]], "relaxed_in": "r²SCAN", "starting_structure": "a calculated one from the Alexandria database"}, "values": {"unscreened_plasma_energy_of_free_electrons_eV": 5.54, "least_unscreened_plasma_energy_over_polarisations_eV": 3.49, "polarisation_of_plasmon_and_onset": "across c", "lowest_plasmon_eV": 11.0, "interband_onset_eV": null, "reflectance_percent": {"450 nm": 62, "550 nm": 63, "633 nm": 70, "650 nm": 70}, "permittivity_at_633_nm": {"ε1": -12, "ε2": 16}, "interband_ε2": {"0.5 eV": 66, "0.75 eV": 55, "1 eV": 55, "1.25 eV": 36, "1.5 eV": 25, "2 eV": 15, "3 eV": 8.7, "5 eV": 4.8}, "plasmonic_quality_−ε1/ε2_at_633_nm": 0.76, "colour_CIELAB": {"L*": 84, "a*": 4, "b*": 2, "C*": 5}, "sunlight_absorbed_by_an_opaque_piece_percent": 29, "daylight_through_a_10_nm_film_percent": 27, "width_of_hyperbolic_range_eV": 0.0, "absorption_of_a_small_sphere_in_water_um2_per_um3": {"400 to 700 nm": 18, "700 to 1350 nm": 3.3}, "mean_interband_ε2_from_800_to_2500_nm": 47}, "ground_state": {"method": "r²SCAN", "program": "dft", "energy_above_hull_meV_per_atom": 60, "magnetic_order": "none"}, "notes_on_the_results": {"notes": ["The free electrons' plasma energy is 5.54 eV (6.3 across c and 3.5 along c). The plasmon is given for light polarised across c, where the crystal conducts best. That polarisation's ε₁ first rises through zero at 8.72 eV, but with an ε₂ of 2.6 that is too damped to count as a plasmon. With such a loss a zero counts only if its width is under a fifth of its energy, and this one's width is more than that energy. The lowest zero that is sharp, or has little loss, is the plasmon at 11.00 eV.", "For light polarised across c, the ε₂ of the transitions between bands is already over 1 at 0.3 eV, the lowest energy that is looked at, so no onset is given. A clear window, in which it stays under 1 just above the plasmon, is looked for only where the plasmon lies under 5 eV.", "At 633 nm, by axis, ε is −14 + 12i across c and −7.9 + 23i along c. Depending on the polarisation, it reflects 74% across c and 63% along c, a contrast of 10 points by the unrounded values.", "The absorption of a small sphere of it in water has no strong, clear peak between 0.5 and 5 eV, but rises to 93 μm² per μm³ by 5 eV. The sphere's plasmon needs ε₁ near −3.5 and a small ε₂.", "From 7.43 eV to 8 eV, the highest that is looked at, ε₁ is negative for one polarisation and positive for another, and that is the widest of several such stretches. But to count as hyperbolic it has to be larger in size than ε₂ in both, and no such range is 0.05 eV wide. Within that stretch it comes nearest at 7.96 eV, where ε is −0.21 + 2.7i across c and 0.22 + 3.2i along c."]}, "run_times": {"this_property": ["r²SCAN single point with independent-particle optics (8 atoms, 400 k-points, 120 bands, k·p interpolation between the k-points): 61 s on 4 vCPUs (AMD EPYC)."]}}